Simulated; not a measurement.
{"material": "amorphous Ge₃₅S₅₀Te₁₅", "nominal_atomic_percent": {"Ge": 35.0, "S": 50.0, "Te": 15.0}, "how_its_cells_were_made": "A learned potential (a NEP) cooled 6 melts of about 100 atoms (starting temperature 1200 K) at 0.7 K/ps, under 0.3 GPa, and another, PET-MAD, annealed them. VASP, in r²SCAN+rVV10 without spin, then relaxed each glass's atoms and volume at 0 K. The melts were cooled under a load, which was chosen to bring six trial glasses near their measured densities. So fast a quench leaves more disorder than a real glass has, and the composition may really crystallise or unmix.", "cell": "Number 5 of 6. One cell's values scatter about the glass's.", "atoms_in_the_cell": {"Ge": 35, "S": 50, "Te": 15}, "structure": {"method": "A learned potential's quench, last relaxed in r²SCAN+rVV10 by our DFT code.", "cubic_cell_side_angstrom": 14.031, "positions_angstrom": {"Ge": [[1.56, 8.33, 6.9], [8.32, 1.51, 5.4], [0.03, 12.47, 12.19], [10.72, 8.98, 1.62], [9.91, 11.7, 1.09], [7.43, 5.94, 11.0], [9.44, 12.44, 4.53], [3.0, 12.67, 2.21], [13.78, 1.82, 12.36], [3.86, 10.3, 5.43], [2.91, 9.9, 3.03], [8.95, 2.75, 11.1], [7.94, 4.83, 6.2], [5.08, 7.45, 12.54], [9.48, 6.8, 3.97], [13.38, 3.92, 4.18], [6.22, 0.44, 11.78], [6.84, 12.53, 8.68], [12.38, 2.87, 9.42], [13.28, 1.94, 1.41], [1.37, 1.15, 3.99], [8.22, 11.06, 11.9], [12.71, 10.36, 9.54], [13.85, 2.69, 7.35], [3.15, 6.0, 1.03], [12.38, 8.44, 12.55], [2.03, 9.66, 11.21], [5.92, 12.86, 4.22], [7.35, 8.32, 6.47], [5.65, 3.62, 0.04], [4.62, 11.21, 12.09], [1.2, 6.82, 3.7], [8.0, 3.84, 2.95], [10.81, 5.66, 10.82], [10.89, 9.98, 6.89]], "S": [[5.28, 9.12, 6.87], [9.2, 7.17, 10.45], [8.08, 1.37, 12.61], [11.18, 4.7, 8.83], [1.04, 2.38, 0.1], [13.63, 0.32, 2.94], [0.87, 9.0, 3.72], [7.26, 3.91, 10.12], [10.1, 4.2, 12.38], [0.43, 0.35, 10.89], [10.95, 7.52, 13.99], [8.68, 9.88, 1.56], [6.39, 12.48, 12.89], [9.99, 5.65, 5.77], [1.46, 3.34, 3.89], [4.16, 4.15, 1.68], [8.72, 9.61, 7.67], [5.32, 12.3, 2.16], [6.9, 6.3, 7.48], [11.33, 7.89, 3.47], [9.6, 13.41, 2.51], [7.24, 2.61, 1.31], [12.29, 2.77, 5.75], [0.66, 11.3, 10.11], [9.64, 13.95, 6.17], [8.67, 12.38, 10.08], [11.38, 10.02, 11.29], [2.16, 10.52, 6.9], [4.32, 12.5, 5.71], [13.67, 3.64, 11.09], [5.87, 0.5, 9.65], [9.72, 12.46, 13.1], [5.64, 7.17, 10.4], [1.01, 6.0, 1.62], [12.74, 6.57, 11.4], [6.55, 4.56, 4.46], [7.49, 11.43, 4.81], [11.63, 11.73, 8.21], [3.18, 6.28, 12.84], [11.96, 10.79, 1.4], [13.56, 6.0, 4.97], [12.31, 3.78, 2.26], [8.06, 2.84, 7.19], [11.02, 10.94, 4.81], [3.33, 0.79, 3.11], [6.31, 1.03, 4.54], [7.7, 8.12, 4.28], [4.97, 9.44, 13.55], [9.15, 5.57, 2.14], [9.55, 2.53, 3.86]], "Te": [[3.8, 1.63, 6.93], [1.28, 0.46, 6.64], [3.52, 6.22, 4.72], [1.52, 7.63, 9.59], [0.61, 9.18, 13.45], [3.12, 3.22, 9.02], [7.08, 6.11, 13.62], [2.78, 12.79, 13.27], [4.54, 7.67, 2.58], [11.7, 1.0, 13.67], [10.56, 1.06, 9.91], [1.44, 4.73, 7.45], [4.95, 10.71, 9.63], [12.99, 8.27, 7.96], [4.2, 1.58, 13.01]]}}, "density": {"method": "The volume that VASP's r²SCAN+rVV10 gave after the learned potential's quench.", "known_error": "It was about 4% under the measured density in 32 chalcogenide glasses and films.", "g_per_cm3": 3.64}, "thermal_conductivity": {"method": "Calculated by the harmonic theory of Allen and Feldman, in r²SCAN+rVV10 without spin, by our plane-wave PAW DFT code. That relaxed the cell's atoms again at its volume, to 0.003 eV/Å, and found its force constants by perturbation theory, at 300 eV and Γ. They were interpolated to 4×4×4 wavevectors, with the long-ranged forces of the Born charges. A mode's diffusivity sums its couplings to the others by the heat flux, and we gave that sum's delta function a Gaussian's standard deviation of 0.52 meV, which is four spacings of the lower half of the modes. The modes have Bose–Einstein statistics, and the structure is frozen at every temperature. Anharmonicity, the long free paths of sound waves, any electrons' heat and a film's interfaces are left out.", "known_error": "It usually reads low, and it failed its check on changes. For about 35 chalcogenide glasses and films at room temperature, it gave a median of about 0.75 of the measured value, and 0.6 to 1.15 for eight in ten. Most bulk selenides read about 0.7, as did Ge₂Sb₂Te₅, the best-measured film, while one laboratory's films and two Te-rich glasses mostly read high. It followed the changes among bulk Ge–Ga–Se glasses, but among like tellurides it did worse than assuming none. Other temperatures are unchecked, and many such glasses soften or crystallise below 600 K.", "cautions": ["Some of these results are doubtful; see the notes after them."], "at_300_k_w_per_m_k": 0.198, "along_x_y_and_z_at_300_k_w_per_m_k": [0.16, 0.243, 0.192], "by_temperature_w_per_m_k": {"100 K": 0.164, "150 K": 0.181, "200 K": 0.19, "250 K": 0.195, "300 K": 0.198, "400 K": 0.201, "500 K": 0.203, "600 K": 0.204}, "notes_on_the_results": {"cautions": ["In this cell, some interpolated modes away from Γ are imaginary, and are left out."]}}, "dielectric_response": {"method": "Perturbation theory in r²SCAN+rVV10 by our DFT code, on one shifted k-point, with the ions' part from the harmonic modes at Γ. One soft mode can dominate that part in a cell.", "known_error": "These weren't checked against measurements, and defect levels in a quenched cell's gap can inflate them. In 99 chalcogenide cells the electronic constant was a median 6% above that of a method in VASP, and the static one 9%. In this cell, the program warned that the k-points may be too few for this response.", "electronic_dielectric_constant": 7.49, "static_dielectric_constant": 18.5, "mean_born_charges_e": {"Ge": 2.49, "S": -1.63, "Te": -0.39}}, "run_times": ["r²SCAN+rVV10 relaxation, perturbation theory with a field and Allen–Feldman sums in our DFT code (100 atoms): 695 s on 16 vCPUs (AMD EPYC)."]}